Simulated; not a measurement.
{"formula": "CmOI", "space_group": "P4/nmm", "property": "refractive index and optical absorption", "method": {"name": "r²SCAN+rVV10 by independent particles, moved to HSE06's gap, without excitons, local fields, phonons or spin–orbit coupling", "program": "dft", "known_error": "We have no test on magnets, and in our tests on 54 other crystals with direct gaps over 1.2 eV, it missed the refractive index measured below the gap by 3% on average."}, "notes": ["Spin–orbit coupling, which is left out, narrows the band gap by an estimated 0.29 eV, and may move the onsets by as much.", "The onsets share the error of HSE06's gap. We have no test on such magnets, and in our tests on four magnetic dioxides of actinides HSE06 missed the measured gap by 0.3 eV on average.", "The remaining notes are on the crystal's structure and ground state.", "Nearly all the compounds of Cm from which the hull is built are copies of like elements' compounds, so a missing competing phase is likelier than usual.", "The gap in r²SCAN+rVV10 is typically 20 to 30% too narrow, by our tests.", "With spin–orbit coupling a gap in r²SCAN+rVV10 is usually too narrow, so it needn't be nearer the real one than the gap without.", "r²SCAN+rVV10 can choose the wrong magnetic order, or give one to a crystal that really has none."], "values": {"refractive_index_at_long_wavelengths": 2.19, "electronic_permittivity": 4.81, "refractive_index_at_589_nm": 2.26, "refractive_index_at_589_nm_by_polarisation": {"across c": 2.3, "along c": 2.18}, "birefringence_at_long_wavelengths": 0.103, "birefringence_at_589_nm": 0.115, "abbe_number": 26, "onset_of_direct_absorption_at_1_per_μm_eV": 4.53, "onset_above_band_gap_eV": 0.1, "onset_of_direct_absorption_at_10_per_μm_eV": 4.95, "direct_absorption_at_589_nm_per_μm": 0, "efficiency_of_an_ideal_solar_cell_0.5_μm_thick_by_direct_absorption_percent": 0.0}, "structure": {"origin_choice": 2, "cell": {"a": 4.008, "c": 9.194}, "sites": [["Cm", "2c", 0.25, 0.25, 0.1271], ["O", "2a", 0.75, 0.25, 0], ["I", "2c", 0.25, 0.25, 0.6713]], "relaxed_in": "r²SCAN+rVV10", "starting_structure": "a guess, made by putting other elements into another crystal's structure, with its cell estimated from like compounds, by learned potentials and a fit to DFT's volumes"}, "ground_state": {"method": "r²SCAN+rVV10", "program": "dft", "energy_above_hull_meV_per_atom": 0, "magnetic_order": "antiferromagnetic"}, "notes_on_the_results": {"notes": ["Every transition is moved up by 0.96 eV, which makes the least direct gap 4.48 eV, as in HSE06. The band gap in HSE06 is 4.43 eV, and without phonons nothing is absorbed between the two.", "The transition across r²SCAN+rVV10's least direct gap, at Γ, is weak: its Kane energy 2|p|²/m is 0.59 eV, as a mean over polarisations (0.88 across c and 0.00 along c). That is summed over the 2 transitions within about 0.03 eV of the lowest. The first transition at that point whose mean Kane energy is 1 eV or more lies 0.34 eV higher.", "Some polarisation reaches 1 per μm at 4.51 eV, and at 4.79 eV all of them do, a spread of 0.28 eV. By axis, it is first reached at 4.51 eV across c and 4.79 eV along c.", "Up to 11 eV, the mean ε₂, smoothed by 0.1 eV, has peaks of 5.0 at 5.3 eV, 5.0 at 6.2 eV and 9.6 at 7.8 eV.", "In a magnet one shift for all transitions is crude, and those within an ion's own shell, which colour many such crystals, are missing. Local fields would lower the index and the absorption most for light polarised perpendicular to its layers. In our tests on four layered semiconductors, that index less the one within the layers was 0.2 to 0.6 too high, so a large birefringence may be half the real one, and a small one many times too small or of the wrong sign. If p, d or f levels of Cm and I form a band edge, spin–orbit coupling mixes them, which can brighten a weak or forbidden transition, though not one that parity forbids, and can shrink the spread between polarisations. r²SCAN+rVV10 misplaces the f levels of Cm, so the transitions from or to them are unreliable."]}, "run_times": {"this_property": ["HSE06 single point with band energies (6 atoms, 36 k-points, bands at 6 k-points, spin-polarised): 85 s on 16 vCPUs (Intel Xeon).", "r²SCAN+rVV10 single point with independent-particle optics, 2 runs (6 atoms, 256 k-points, spin-polarised): 1.7 min (1 k-point for the optics, 39 empty bands) and 9.5 min (52 empty bands, k·p interpolation between the k-points) on 4 vCPUs (Intel Xeon).", "Together these used 67 vCPU-minutes."]}}